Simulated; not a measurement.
{"formula": "La2Cu4AgSn3", "space_group": "P-4m2", "property": "relaxed structure and formation energy", "method": {"name": "r²SCAN", "program": "dft", "known_error": "On alloys and other crystals with few anions or none in our tests, it missed measured formation enthalpies by 0.05 eV per atom and volumes by 1.5% on average. Its competing phases and elements may have used any of our builds. Put on one zero, their energies agreed within 0.13 meV per atom in nine of ten, but about one magnetic run in fifty ended in another state."}, "notes": ["A learned potential took the relaxation's first steps, and DFT finished it. No distortion of lower symmetry was looked for, except any that an order of spins or orbitals brings, so the crystal may be unstable against one.", "The values with spin–orbit coupling rest on a further run, with no atom moved. All the others leave it out.", "The hull is built from a list of measured and predicted phases of these elements, in the same method. Most of those were relaxed by a learned potential and then loosely by DFT, which in a few left the potential's cell as it was.", "In our tests the cohesive energies of 22 transition metals missed by 0.4 eV per atom on average, and a compound carries its elements' errors in proportion.", "The states at the Fermi level are averaged over about 0.1 eV.", "A label such as Cu1 counts that element's sites, in the structure's order.", "The formation energy is relative to double hcp La, fcc Cu, fcc Ag and grey Sn.", "Our list of phases has no other structure of this formula, so none was compared.", "r²SCAN puts grey tin, the reference for Sn, about 0.1 eV per atom too far below white tin, the metal (against the real difference in Mehl et al., arXiv:2010.07168). So a metal's formation energy can be about 0.1 eV too high for each Sn atom, as our fit to measured intermetallics also finds, with a wide scatter. That changes its energy above the hull only where elemental Sn is a competing phase."], "values": {"formation_energy_eV_per_atom": -0.442, "energy_above_hull_meV_per_atom": 25, "cohesive_energy_eV_per_atom": 4.05, "band_gap_eV": 0.0, "states_at_fermi_level_per_eV_per_atom": 0.37, "unenhanced_sommerfeld_coefficient_mJ_per_K2_per_mol_of_atoms": 0.87, "density_g_per_cm3": 7.88, "volume_Å3_per_atom": 20.98, "magnetic_order": "none", "formation_energy_with_spin_orbit_eV_per_atom": -0.443, "band_gap_with_spin_orbit_eV": 0.0, "states_at_fermi_level_with_spin_orbit_per_eV_per_atom": 0.37, "dimensions_of_bonding": 3, "is_polar": false, "nearest_neighbours_Å": {"Cu–Sn": 2.53, "Cu–Ag": 2.6, "La–Cu": 3.36}, "neighbours": {"La": "8 Cu (4 at 3.36 and 4 at 3.47 Å), 6 Sn (4 at 3.38 and 2 at 3.50 Å) and 2 Ag at 3.50 Å [1 more Sn at 3.85 Å]", "Cu1 and Cu2": "4 Sn at 2.62 Å, 4 Cu at 3.18 Å and 4 La at 3.36 Å", "Cu3": "3 Sn (1 at 2.53 and 2 at 2.60 Å), 2 Ag at 2.60 Å and 4 La at 3.47 Å", "Ag": "4 Cu at 2.60 Å, 4 Sn at 3.18 Å and 4 La at 3.50 Å [distorted cuboctahedron]", "Sn1": "4 Cu at 2.60 Å, 4 Ag at 3.18 Å and 4 La at 3.50 Å [distorted cuboctahedron]", "Sn2": "5 Cu (1 at 2.53 and 4 at 2.62 Å) and 4 La at 3.38 Å [1 more La at 3.85 Å]"}, "lowest_mixture_of_other_formulas": [{"formula": "LaCu2Sn2", "space_group": "P4/nmm", "share_of_atoms": 0.5, "formation_energy_eV_per_atom": -0.501, "structure_is_from": "the Materials Project"}, {"formula": "LaAgSn", "space_group": "P6_3mc", "share_of_atoms": 0.3, "formation_energy_eV_per_atom": -0.722, "structure_is_by_analogy": true}, {"formula": "Cu", "share_of_atoms": 0.2}], "energy_above_that_mixture_meV_per_atom": 25}, "structure": {"cell": {"a": 4.499, "c": 10.364}, "sites": [["La", "2g", 0, 0.5, 0.241], ["Cu", "1a", 0, 0, 0], ["Cu", "1b", 0.5, 0.5, 0], ["Cu", "2g", 0, 0.5, 0.6255], ["Ag", "1c", 0.5, 0.5, 0.5], ["Sn", "1d", 0, 0, 0.5], ["Sn", "2g", 0, 0.5, 0.87]], "relaxed_in": "r²SCAN", "before_relaxation": {"source": "a calculated one from the Alexandria database", "space_group": "P-4m2", "cell": {"a": 4.546, "c": 10.358}, "sites": [["La", "2g", 0, 0.5, 0.2404], ["Cu", "1a", 0, 0, 0], ["Cu", "1b", 0.5, 0.5, 0], ["Cu", "2g", 0, 0.5, 0.6251], ["Ag", "1c", 0.5, 0.5, 0.5], ["Sn", "1d", 0, 0, 0.5], ["Sn", "2g", 0, 0.5, 0.8702]]}}, "notes_on_the_results": {"notes": ["No lower state came from starting with parallel or opposed spins."]}, "run_times": {"relaxation_and_ground_state": ["The learned potential PET-MAD, first guess at the structure, which DFT may not use (10 atoms): 12 s on 4 vCPUs (AMD EPYC).", "r²SCAN single point, 9 runs: from 15 s (10 atoms, 144 k-points, light settings) to 76 s (20 atoms, 72 k-points, spin-polarised, light settings) on 4 vCPUs (AMD EPYC), summing to 5.4 min.", "r²SCAN single point, 2 runs (20 atoms, 72 k-points, spin-polarised, light settings): 27 to 30 s each on 16 vCPUs (AMD EPYC).", "r²SCAN relaxation, 2 runs (10 atoms): 14 s (196 k-points, 5 steps) and 16 s (432 k-points, 3 steps) on 16 vCPUs (AMD EPYC).", "r²SCAN single point with band energies (10 atoms, 216 k-points, bands at 121 k-points): 14 s on 16 vCPUs (AMD EPYC).", "r²SCAN single point with density of states (10 atoms, 147 k-points, 1,176-point k-mesh for the density of states): 12 s on 16 vCPUs (AMD EPYC).", "r²SCAN+SOC single point with density of states (10 atoms, 147 k-points, 1,176-point k-mesh for the density of states): 44 s on 16 vCPUs (AMD EPYC).", "Together these used 64 vCPU-minutes."]}}